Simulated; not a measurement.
{"formula": "Sr2GaIrO6", "space_group": "C2/m", "property": "lattice thermal conductivity", "of": {"temperature_K": 300}, "method": {"name": "harmonic phonons by finite displacements in r²SCAN", "program": "Our DFT code for the forces and phonopy 4.13 for the interpolation, with our own scripts for the force constants and sums", "known_error": "In our tests of r²SCAN, 11 of 136 crystals with a measured structure had an imaginary mode, and in 7 crystals whose lowest mode was at 20i to 73i cm⁻¹, VASP's lay within 9 cm⁻¹ of it."}, "notes": ["The electrons are smeared by 0.15 eV, which weakens any anomaly that comes from the Fermi surface.", "The k-points can move a metal's low modes far: in our tests a denser mesh raised one by half in one metal, and made a large imaginary one real in another.", "The spectrum is that of this magnetic state, and weak moments that the real metal lacks could hide an instability.", "Wavevectors q are in the reciprocal axes of the conventional cell.", "The values leave out spin–orbit coupling.", "The remaining notes are on the crystal's structure and ground state.", "Without a U, r²SCAN can turn an insulating oxide or halide with moments into a metal.", "The magnetic orders were compared without spin–orbit coupling, which is strong on Ir, and can change which is lowest.", "r²SCAN can give a metal moments that are too large, or that the real one lacks, and can choose the wrong order."], "caution": "Some of these results are doubtful; see the notes after them.", "structure": {"cell": {"a": 9.556, "b": 5.5, "c": 5.577, "beta": 125.58}, "sites": [["Sr", "4i", 0.2496, 0, 0.7486], ["Ga", "2a", 0, 0, 0], ["Ir", "2d", 0, 0.5, 0.5], ["O", "4i", 0.2496, 0, 0.2025], ["O", "8j", 0.0244, 0.2504, 0.274]], "relaxed_in": "r²SCAN", "starting_structure": "a calculated one, made by putting other elements into a structure from the Materials Project or the Crystallography Open Database and relaxing it with the learned potential PET-OMat"}, "values": {"conductivity_W_per_m_K": null}, "ground_state": {"method": "r²SCAN", "program": "our DFT code", "energy_above_hull_meV_per_atom": 17, "magnetic_order": "antiferromagnetic", "kind_of_order_is_decided_in_this_method": false}, "notes_on_the_results": {"notes": ["No conductivity was calculated, since the Boltzmann equation needs every phonon to be real.", "The imaginary modes weren't calculated again with more k-points, although too few can make one where the bands are steep.", "There are imaginary modes at 2 of the 6 wavevectors that were calculated. The lowest calculated mode is 99i cm⁻¹ at the zone-boundary point q = (1, 0, 0). It has 100% of its kinetic energy on O. O moves furthest. So in r²SCAN the crystal would distort at 0 K, but that functional can invent such a mode in a magnetic metal. In our test it gave a stable ferromagnet (hcp Co) a mode of about 250i cm⁻¹ in two codes, where PBEsol has a real one at 266 cm⁻¹.", "The remaining notes are on the crystal's structure and ground state.", "The magnetic order is undecided, since the lowest states are too close to rank with confidence.", "Spin–orbit coupling takes the ground state's density of states at the Fermi level from 0.28 to 0.18 per eV per atom.", "By the formula's charges, its Ir has four 5d electrons, and in an octahedron spin–orbit coupling usually leaves such an ion with no moment (J = 0). So the real crystal may well have no moments on Ir, and no order of them. In our tests K₂OsBr₆ and Ba₂YIrO₆ kept their moments even with the coupling, though both are really non-magnetic (Warzanowski et al., doi:10.1103/PhysRevB.108.125120, 2023; and Hammerath et al., arXiv:1707.06027, 2017)."]}, "run_times": {"this_property": ["Our DFT code, r²SCAN single point, 85 runs (spin-polarised): from 18 s (20 atoms, 256 k-points) to 1.9 min (40 atoms, 128 k-points) on 16 vCPUs (AMD EPYC), summing to 96 min.", "phonopy, phonon spectrum and thermal properties from given force constants (10 atoms): 2 s on 4 vCPUs (AMD EPYC).", "phonopy, phonon density of states from given force constants (10 atoms): 2 s on 4 vCPUs (AMD EPYC).", "Together these used 26 vCPU-hours."]}}